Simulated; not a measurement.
{"material": "AlN with Mg on 16.7% of the cation sites and Sn on 16.7% of the cation sites, stress-free", "series": ["AlN with 8 Mg on cation sites and 8 X on cation sites, in a cell of 48 formula units, stress-free: the element X changes", "AlN with 8 X on cation sites and 8 Sn on cation sites, in a cell of 48 formula units, stress-free: the element X changes", "AlN with n Mg on cation sites and n Sn on cation sites, in a cell of 48 formula units, stress-free: the number n changes"], "method": "Plane-wave PAW DFT in our DFT code, with static nuclei, in a neutral periodic cell of 48 formula units, Al32Mg8Sn8N48. Structures were searched with the learned potential PET-MAD, which also proposed the steps, and relaxed on r²SCAN+rVV10's forces at the k-point (¼, ¼, ¼). Values in r²SCAN, PBEsol and LDA are each relaxed again in that functional, on its own lattice, and HSE06's are single points on the r²SCAN+rVV10 structures. Energies, gaps and charges are taken on four k-points that include Γ, after a search for lower electronic states, which also tries spin in the main method, and in the others if the gap is narrow. A gap is between the last filled and the first empty level there, a defect's included. The smooth cutoff is centred at 570 eV, or 510 eV in HSE06. The cell's size and c/a are free, and it keeps its hexagonal or cubic shape. The cations are in one fixed quasi-random arrangement. Coordinations are Hoppe's effective ones, with their weighted bond lengths. The layered structure is the wurtzite's own cell, relaxed with each column's mean buckling held at zero, so it needn't be a minimum. Rock salt and zinc blende have a quasi-random arrangement of their own. Two cells' levels are lined up by the mean electrostatic potential at their N atoms. There is no vibrational, surface or interface energy.", "known_errors": ["The checks against measurements give mean differences, for r²SCAN+rVV10 unless another method is named. Our marks were set beforehand. A value's is in brackets, and changes between compositions or stresses have to be within 50% of their size, with 80% going the right way.", "The lattice constant a, against AlScN and GaScN films: 0.8% off on 13 values (mark 1%); the changes are 31% off; 9 of 9 go the right way. This met our marks.", "The ratio c/a, against AlScN, AlBN, GaScN and ZnMgO films: 0.9% off on 20 values (mark 1.5%); the changes are 33% off; 12 of 12 go the right way. This met our marks.", "The HSE06 gap, against AlScN, AlBN, AlYN and ZnMgO films: 12% off on 13 values (mark 10%); the changes are 39% off; 7 of 8 go the right way. This missed our marks.", "The dopant's share past which rock salt is lower than wurtzite, against where it first appears in films: 33% off on 4 values (mark 25%). This missed our marks. It's 49% against 35 to 40% in AlScN, 37% against 58% in ZnMgO, and 19% against 30% in AlCrN.", "Other dopants weren't checked, nor the effects of vacancies or strain.", "VASP's r²SCAN+rVV10 differs by 1% on 7 energies (of 339 meV per formula unit on average).", "In undoped crystals, on 33 energies (of 350 meV per formula unit on average), the differences from the RPA are 3% for r²SCAN+rVV10, 5% for r²SCAN, 9% for PBEsol, 6% for LDA and 4% for HSE06.", "A doped cell's stress-free phases are searched twice, the second time harder. So a lower form may remain.", "Another quasi-random arrangement of the dopants changed 36 energies between phases by 5% on average, and 27 meV per formula unit at most."], "energy_over_the_wurtzite_phase_meV_per_formula_unit": {"layered hexagonal (held flat)": {"r²SCAN+rVV10": 219.6, "r²SCAN": 229.8, "PBEsol": 194.1, "LDA": 193.0, "HSE06": 222.8, "methods_agree_on_the_sign": "yes"}, "rock salt": {"r²SCAN+rVV10": 280.1, "r²SCAN": 324.9, "PBEsol": 217.3, "LDA": 204.8, "HSE06": 295.5, "methods_agree_on_the_sign": "yes"}, "zinc blende": {"r²SCAN+rVV10": 16.6, "r²SCAN": 17.0, "PBEsol": 14.5, "LDA": 13.9, "HSE06": 20.5, "methods_agree_on_the_sign": "yes"}}, "lowest_of_these": {"r²SCAN+rVV10": "wurtzite", "r²SCAN": "wurtzite", "PBEsol": "wurtzite", "LDA": "wurtzite", "HSE06": "wurtzite"}, "changes": {"from": "AlN, stress-free", "the layered hexagonal (held flat) phase's energy over the wurtzite phase's, in meV per formula unit": {"r²SCAN+rVV10": 2.2, "r²SCAN": 2.4, "PBEsol": 9.4, "LDA": 11.8, "HSE06": 6.9, "methods_agree_on_the_sign": "yes"}, "the rock salt phase's energy over the wurtzite phase's, in meV per formula unit": {"r²SCAN+rVV10": -20.8, "r²SCAN": -17.3, "PBEsol": 8.6, "LDA": 10.8, "HSE06": 5.1, "methods_agree_on_the_sign": "no"}, "the zinc blende phase's energy over the wurtzite phase's, in meV per formula unit": {"r²SCAN+rVV10": -31.3, "r²SCAN": -31.3, "PBEsol": -30.0, "LDA": -31.2, "HSE06": -31.8, "methods_agree_on_the_sign": "yes"}, "the wurtzite phase's gap, in eV": {"r²SCAN+rVV10": -2.99, "r²SCAN": -3.0, "PBEsol": -2.69, "LDA": -2.86, "HSE06": -2.91, "methods_agree_on_the_sign": "yes"}, "the wurtzite phase's last filled and first empty levels, in eV": {"HSE06": [1.05, -1.86]}}, "phases": {"wurtzite": {"search": "PET-MAD relaxed 51 starts, of which 51 kept this phase, and r²SCAN+rVV10 refined 2.", "r²SCAN+rVV10": {"a_A": 3.208, "c_A": 5.134, "c_over_a": 1.601, "mean_u": 0.3819, "least_and_most_buckling_of_a_column_A": [0.45, 0.71], "volume_per_cation_site_A3": 22.88, "by_element": {"Al": {"coordination": 3.9, "bond_A": 1.9, "bader_charge_e": 2.49}, "Mg": {"coordination": 3.9, "bond_A": 2.053, "bader_charge_e": 1.69}, "Sn": {"coordination": 3.9, "bond_A": 2.048, "bader_charge_e": 2.02}, "N": {"coordination": 3.8, "bond_A": 1.939, "bader_charge_e": -2.28}}}, "r²SCAN": {"a_A": 3.213, "c_A": 5.143}, "PBEsol": {"a_A": 3.216, "c_A": 5.146}, "LDA": {"a_A": 3.19, "c_A": 5.104}, "gap_eV": {"r²SCAN+rVV10": 1.9, "r²SCAN": 1.9, "PBEsol": 1.42, "LDA": 1.56, "HSE06": 2.72}}, "layered hexagonal (held flat)": {"r²SCAN+rVV10": {"a_A": 3.396, "c_A": 4.324, "c_over_a": 1.273, "mean_u": 0.5, "least_and_most_buckling_of_a_column_A": [0.0, 0.0], "volume_per_cation_site_A3": 21.59, "by_element": {"Al": {"coordination": 4.4, "bond_A": 1.957, "bader_charge_e": 2.52}, "Mg": {"coordination": 4.7, "bond_A": 2.098, "bader_charge_e": 1.71}, "Sn": {"coordination": 4.7, "bond_A": 2.084, "bader_charge_e": 2.15}, "N": {"coordination": 4.4, "bond_A": 1.996, "bader_charge_e": -2.32}}}, "r²SCAN": {"a_A": 3.4, "c_A": 4.333}, "PBEsol": {"a_A": 3.407, "c_A": 4.332}, "LDA": {"a_A": 3.38, "c_A": 4.292}, "gap_eV": {"r²SCAN+rVV10": 1.74, "r²SCAN": 1.74, "PBEsol": 1.25, "LDA": 1.39, "HSE06": 2.52}, "last_filled_and_first_empty_levels'_shifts_from_the_wurtzite_phase_eV": {"HSE06": [0.59, 0.38]}}, "rock salt": {"search": "PET-MAD relaxed 51 starts, of which 51 kept this phase, and r²SCAN+rVV10 refined 2.", "r²SCAN+rVV10": {"a_A": 4.188, "volume_per_cation_site_A3": 18.36, "by_element": {"Al": {"coordination": 5.8, "bond_A": 2.055, "bader_charge_e": 2.53}, "Sn": {"coordination": 5.9, "bond_A": 2.137, "bader_charge_e": 2.24}, "Mg": {"coordination": 5.8, "bond_A": 2.149, "bader_charge_e": 1.72}, "N": {"coordination": 5.8, "bond_A": 2.083, "bader_charge_e": -2.35}}}, "r²SCAN": {"a_A": 4.194}, "PBEsol": {"a_A": 4.199}, "LDA": {"a_A": 4.163}, "gap_eV": {"r²SCAN+rVV10": 3.45, "r²SCAN": 3.43, "PBEsol": 2.71, "LDA": 2.8, "HSE06": 4.15}, "last_filled_and_first_empty_levels'_shifts_from_the_wurtzite_phase_eV": {"HSE06": [-0.11, 1.31]}}, "zinc blende": {"search": "PET-MAD relaxed 51 starts, of which 51 kept this phase, and r²SCAN+rVV10 refined 2.", "r²SCAN+rVV10": {"a_A": 4.507, "volume_per_cation_site_A3": 22.89, "by_element": {"Al": {"coordination": 3.9, "bond_A": 1.9, "bader_charge_e": 2.49}, "Sn": {"coordination": 4.0, "bond_A": 2.055, "bader_charge_e": 1.98}, "Mg": {"coordination": 4.0, "bond_A": 2.055, "bader_charge_e": 1.69}, "N": {"coordination": 3.8, "bond_A": 1.94, "bader_charge_e": -2.27}}}, "r²SCAN": {"a_A": 4.514}, "PBEsol": {"a_A": 4.518}, "LDA": {"a_A": 4.481}, "gap_eV": {"r²SCAN+rVV10": 2.22, "r²SCAN": 2.23, "PBEsol": 1.72, "LDA": 1.87, "HSE06": 3.04}, "last_filled_and_first_empty_levels'_shifts_from_the_wurtzite_phase_eV": {"HSE06": [-0.29, 0.02]}}}, "r²SCAN+rVV10_structure_of_the_wurtzite_phase": {"cell_A": [[9.623, 0.0, 0.0], [0.0, 11.112, 0.0], [0.0, 0.0, 10.268]], "fractional_positions": {"Al": "0.9933 0.0062 0.9962; 0.1658 0.2415 0.0017; 0.0032 0.1607 0.2483; 0.9943 0.0057 0.5011; 0.1610 0.2483 0.5024; 0.9991 0.1678 0.7478; 0.1632 0.4091 0.7486; 0.9952 0.6728 0.2588; 0.1640 0.9297 0.2505; 0.9962 0.4974 0.5133; 0.9909 0.6672 0.7464; 0.1653 0.9272 0.7493; 0.3287 0.1653 0.2558; 0.5013 0.4091 0.2513; 0.5048 0.2446 0.5022; 0.3369 0.4954 0.0003; 0.5057 0.7521 0.9879; 0.5041 0.9269 0.2554; 0.5116 0.7584 0.5105; 0.4997 0.9148 0.7486; 0.8332 0.2421 0.9915; 0.6676 0.1580 0.2554; 0.6691 0.9977 0.5009; 0.8328 0.2430 0.5064; 0.6671 0.1631 0.7413; 0.8290 0.4124 0.7453; 0.6613 0.5015 0.9907; 0.8348 0.9240 0.2539; 0.6703 0.5003 0.5125; 0.8309 0.7559 0.5080; 0.6693 0.6680 0.7509; 0.8354 0.9220 0.7499", "Mg": "0.1672 0.4067 0.2506; 0.3393 0.9998 0.9981; 0.3388 0.0051 0.4959; 0.3329 0.1622 0.7388; 0.5042 0.4123 0.7485; 0.3392 0.6690 0.7556; 0.6684 0.9952 0.9945; 0.8266 0.7605 0.9923", "Sn": "0.9983 0.4956 0.9932; 0.1627 0.7600 0.9903; 0.1622 0.7609 0.5097; 0.4998 0.2465 0.9962; 0.3355 0.6679 0.2397; 0.3330 0.4897 0.5072; 0.8345 0.4083 0.2556; 0.6720 0.6722 0.2508", "N": "0.9977 0.0008 0.1872; 0.1634 0.2358 0.1860; 0.9955 0.1680 0.4357; 0.1495 0.4149 0.4477; 0.9995 0.0052 0.6851; 0.1506 0.2536 0.6845; 0.9996 0.1711 0.9371; 0.1760 0.4087 0.9408; 0.9980 0.5131 0.1945; 0.1542 0.7585 0.1994; 0.9893 0.6603 0.4447; 0.1510 0.9264 0.4321; 0.9962 0.4994 0.6989; 0.1519 0.7562 0.7067; 0.9951 0.6654 0.9290; 0.1550 0.9308 0.9348; 0.3351 0.9999 0.2082; 0.5040 0.2459 0.2027; 0.3317 0.1872 0.4383; 0.5166 0.4154 0.4367; 0.3327 0.9827 0.6918; 0.5137 0.2433 0.6800; 0.3232 0.1715 0.9399; 0.4997 0.4245 0.9485; 0.3442 0.4914 0.1893; 0.5045 0.7647 0.1803; 0.3447 0.6729 0.4447; 0.5164 0.9094 0.4364; 0.3208 0.4945 0.7010; 0.5146 0.7511 0.6881; 0.3385 0.6608 0.9624; 0.5010 0.9042 0.9300; 0.6697 0.0000 0.2007; 0.8332 0.2372 0.1831; 0.6714 0.1651 0.4397; 0.8325 0.4137 0.4554; 0.6698 0.9987 0.6864; 0.8341 0.2487 0.6898; 0.6756 0.1703 0.9277; 0.8207 0.4084 0.9377; 0.6601 0.4948 0.1833; 0.8455 0.7601 0.1975; 0.6699 0.6639 0.4513; 0.8358 0.9165 0.4427; 0.6798 0.5067 0.6908; 0.8333 0.7531 0.6911; 0.6590 0.6592 0.9381; 0.8462 0.9265 0.9285"}}, "run_times": ["one phase's search with PET-MAD, and its r²SCAN+rVV10 relaxations in our DFT code, 6 runs (96 atoms): 95 to 171 s each on 8 vCPUs (AMD EPYC 9755, Intel Xeon).", "one route's r²SCAN+rVV10 relaxations and elastic bands in our DFT code, with starts and steps from PET-MAD (96 atoms): 811 s on 8 vCPUs (AMD EPYC 9755).", "r²SCAN+rVV10 single points in our DFT code, with a search for lower electronic states and Bader charges (96 atoms): 494 s on 8 vCPUs (AMD EPYC 9755).", "the phases, bands and saddle relaxed again in r²SCAN, in our DFT code, with steps from PET-MAD (96 atoms): 402 s on 8 vCPUs (AMD EPYC 9755).", "r²SCAN single points in our DFT code, with a search for lower electronic states (96 atoms): 145 s on 8 vCPUs (AMD EPYC 9755).", "the phases, bands and saddle relaxed again in PBEsol, in our DFT code, with steps from PET-MAD (96 atoms): 351 s on 8 vCPUs (AMD EPYC 9755).", "PBEsol single points in our DFT code, with a search for lower electronic states (96 atoms): 75 s on 8 vCPUs (AMD EPYC 9755).", "the phases, bands and saddle relaxed again in LDA, in our DFT code, with steps from PET-MAD (96 atoms): 392 s on 8 vCPUs (AMD EPYC 9755).", "LDA single points in our DFT code, with a search for lower electronic states (96 atoms): 72 s on 8 vCPUs (AMD EPYC 9755).", "HSE06 single points in our DFT code, with a search for lower electronic states (96 atoms): 37 s on one H100."]}